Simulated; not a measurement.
{"formula": "CuSbSe3", "space_group": "Cmc2_1", "property": "lattice thermal conductivity", "of": {"temperature_K": 300}, "method": {"name": "harmonic phonons by finite displacements in r²SCAN+rVV10", "program": "Our DFT code for the forces and phonopy 4.13 for the interpolation, with our own scripts for the force constants and sums", "known_error": "In our tests of r²SCAN, 11 of 136 crystals with a measured structure had an imaginary mode, and in 7 crystals whose lowest mode was at 20i to 73i cm⁻¹, VASP's lay within 9 cm⁻¹ of it."}, "notes": ["The electrons are smeared by 0.15 eV, which weakens any anomaly that comes from the Fermi surface.", "In a metal an imaginary mode can depend on the functional: in our test on a compound without moments, one of about 70i cm⁻¹ in r²SCAN was a real 75 in PBEsol.", "The k-points can move a metal's low modes far: in our tests a denser mesh raised one by half in one metal, and made a large imaginary one real in another.", "Wavevectors q are in the reciprocal axes of the conventional cell. After ≡ comes the shortest equivalent one.", "The values leave out spin–orbit coupling."], "values": {"conductivity_W_per_m_K": null}, "structure": {"cell": {"a": 3.944, "b": 19.008, "c": 6.406}, "sites": [["Cu", "4a", 0, 0.1211, 0], ["Sb", "4a", 0, 0.3461, 0.0398], ["Se", "4a", 0, 0.0818, 0.3448], ["Se", "4a", 0, 0.2237, 0.7892], ["Se", "4a", 0, 0.4332, 0.3574]], "relaxed_in": "r²SCAN+rVV10", "starting_structure": "a calculated one from the Alexandria database"}, "ground_state": {"method": "r²SCAN+rVV10", "program": "our DFT code", "energy_above_hull_meV_per_atom": 107, "magnetic_order": "none"}, "notes_on_the_results": {"notes": ["No conductivity was calculated, since the Boltzmann equation needs every phonon to be real.", "There are imaginary modes at 1 of the 6 wavevectors that were calculated. The lowest calculated mode is 10i cm⁻¹ at the zone-boundary point q = (1, 0, 0) ≡ (0, 1, 0). It has 56% of its kinetic energy on Se, 29% on Sb and 15% on Cu, and moves the atoms mostly along c. So the crystal, as calculated, would probably distort at 0 K, unless zero-point motion prevents it. Heat can make such a structure stable, which harmonic phonons can't show."]}, "run_times": {"this_property": ["Our DFT code, r²SCAN+rVV10 single point, 102 runs: from 14 s (10 atoms, 288 k-points) to 4.9 min (20 atoms, 384 k-points) on 16 vCPUs, summing to 2.4 h.", "phonopy, phonon spectrum and thermal properties from given force constants (10 atoms): 1 s on 4 vCPUs (Intel Xeon).", "phonopy, phonon density of states from given force constants (10 atoms): 1 s on 4 vCPUs (Intel Xeon).", "Together these used 39 vCPU-hours."]}}